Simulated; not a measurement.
{"formula": "Zn4SeS3", "space_group": "P-43m", "property": "core-level shift in X-ray photoemission", "of": {"line": "S 2p", "reference": "2H-TaS₂, in space group 194"}, "method": {"name": "r²SCAN without spin–orbit coupling, with a core electron taken out of one atom in a supercell of 32 atoms, and the valence electrons relaxed (ΔSCF). Our own script subtracts the reference crystal's result", "program": "VASP 6.6.1, with our DFT code and pydefect 0.10.1 for a charged supercell's images", "known_error": "In our tests on 31 lines of mostly covalent crystals with a gap and no oxygen or halogen, it missed the measured shifts by 0.3 eV on average, usually too high, and by about 0.9 in diamond, AlN and ZnS, while in ionic oxides most shifts were about 1 eV too high."}, "notes": ["The hole leaves the supercell charged. The screening part includes a correction of +0.42 eV for its periodic images, with the electrons' permittivity of 5.7 that our DFT code gives in r²SCAN.", "Counted from the valence band's top, as the known error's measurements of such crystals are too, a shift tells as much of that top as of the atom's charge. Counted from the Fermi level, as most spectra are, the line would lie higher by up to that top's real distance from the conduction band. The top is r²SCAN's, whose error differs between kinds of state, so a small shift between two crystals with unlike tops may be the functional's.", "A positive shift is a higher binding energy than the reference's. The initial-state part is from the level's depth in the ground state, and the screening part is positive where the hole is screened less well than in the reference. Satellites, vibrations and surfaces are left out.", "The level's depth is from the crystal's own cell, and the screening part from two runs of the supercell with the same settings, with the hole and without. There the hole's atom is a species of its own, and the others may have softer PAW files.", "The reference was calculated at its measured structure.", "The remaining notes are on the crystal's structure and ground state.", "The gap in r²SCAN is typically 20 to 30% too narrow, by our tests."], "values": {"binding_energy_from_the_valence_band_top_eV": 161.09, "binding_energy_shift_eV": 0.28, "initial_state_part_eV": -0.45, "screening_part_eV": 0.73, "counted_from": "the valence band's top", "reference_counted_from": "the Fermi level"}, "structure": {"cell": {"a": 5.459}, "sites": [["Zn", "4e", 0.2563, 0.2563, 0.2563], ["Se", "1a", 0, 0, 0], ["S", "3c", 0, 0.5, 0.5]], "relaxed_in": "r²SCAN", "starting_structure": "an ordered model of a disordered alloy, made by putting other elements into a structure from the Materials Project or the Crystallography Open Database and relaxing it with the learned potential PET-OMat"}, "ground_state": {"method": "r²SCAN", "program": "our DFT code", "energy_above_hull_meV_per_atom": 8, "magnetic_order": "none"}, "run_times": {"this_property": ["Our DFT code, r²SCAN DFPT permittivity and Born charges with their ground state (8 atoms, 108 k-points, 108-point k-mesh for the density and further k-points of its own for the field's response): 41 s on 4 vCPUs (AMD EPYC).", "pydefect, image-charge correction: 2 s on 4 vCPUs (AMD EPYC).", "Its runs, timed or not, include those on its reference."]}}